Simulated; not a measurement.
{"formula": "MnNi14Ge", "space_group": "P4/mmm", "property": "magnetocrystalline anisotropy and orbital moments", "method": {"name": "r²SCAN with spin–orbit coupling, in the projected form, by second variation, summed by tetrahedra", "program": "dft", "known_error": "On 20 ferromagnetic metals in our tests, given their measured structures and orders, it had the measured easy direction for 16 and the anisotropy constant within a factor of two for 10, but another order can reverse its sign. r²SCAN has no unique form for spins that can tilt. On 60 random magnets with small cells, in the DFT code but with smearing, older PAW data and coarser k-meshes, the spin–orbit part in its multicollinear form, which we trust less, differed from the projected form's by a median of 21%, and had the other sign for 6. In the projected form, second variation came within 10% of self-consistent runs for 56 of the 58 of those that had both."}, "notes": ["The anisotropy is for 0 K, and includes the dipolar energy. We haven't tested the orbital moments against measurements.", "An element's sites are numbered as they come in the structure.", "The remaining notes are on the crystal's structure and ground state.", "r²SCAN can give a metal moments that are too large, or that the real one lacks, and can choose the wrong order."], "structure": {"cell": {"a": 4.967, "c": 7.033}, "sites": [["Mn", "1a", 0, 0, 0], ["Ni", "1b", 0, 0, 0.5], ["Ni", "1d", 0.5, 0.5, 0.5], ["Ni", "2e", 0, 0.5, 0.5], ["Ni", "2f", 0, 0.5, 0], ["Ni", "8r", 0.2506, 0.2506, 0.2555], ["Ge", "1c", 0.5, 0.5, 0]], "relaxed_in": "r²SCAN", "starting_structure": "a calculated one from the Alexandria database"}, "values": {"anisotropy_constant_MJ_per_m3": -0.18, "anisotropy_energy_meV_per_magnetic_atom": -0.013, "easy_plane_at_right_angles_to": "c", "direction_is_clear_of_the_k_point_error": true, "field_that_turns_it_out_of_the_plane_T": 0.54, "spin_magnetisation_T": 0.85, "orbital_moments_μB": {"spins along c": {"Mn": 0.014, "Ni1": 0.068, "Ni2": 0.07, "Ni3": 0.046, "Ni4": 0.021, "Ni5": 0.045}, "spins along a": {"Mn": 0.016, "Ni1": 0.077, "Ni2": 0.077, "Ni3": 0.048, "Ni4": 0.032, "Ni5": 0.04}}}, "ground_state": {"method": "r²SCAN", "program": "dft", "energy_above_hull_meV_per_atom": 31, "magnetic_order": "ferromagnetic"}, "notes_on_the_results": {"notes": ["Spin–orbit coupling is added to the collinear state by second variation. In r²SCAN the spin moments within atomic spheres are Mn 3.55, Ni1 0.85, Ni2 0.81, Ni3 0.81, Ni4 0.56, Ni5 0.70 μB. The magnetic atoms are taken to be those of Mn, Ni1, Ni2, Ni3, Ni4 and Ni5.", "The spins lie in the plane at right angles to c. Along c they cost 0.0131 meV per magnetic atom more, so K = −0.182 MJ/m³, to within about 0.034 from the k-points and how they are summed.", "In meV per magnetic atom, the energy along a less that along c is made of −0.0112 from spin–orbit coupling in second variation with smearing, −0.0027 from removing the smearing and +0.0008 from the dipolar fields between the atoms (without a sample's shape). Half the change in each element's spin–orbit energy is Mn −0.0037, Ni −0.0086, Ge +0.0014. That splits what two elements cause together equally between them, and would add up to the first part if second order were exact.", "Orbital moments are means over a site's atoms, projected on orthogonalised (Löwdin) atomic orbitals, in second variation, and positive where parallel to the atom's spin.", "As a magnet it has no easy axis, and so no magnetic hardness.", "The dipolar part is summed over the spin density of the run without spin–orbit coupling. It leaves out each atom's field on itself, taking an atom to be all the points that lie nearest to it.", "In its projected form, r²SCAN sees the spin density only along the direction that is being tested, so a tilt of the spins away from that direction has no exchange field.", "By the DFT code's own check, the state without spin–orbit coupling may be unstable. No lower one was sought, and it could have another anisotropy.", "The finest k-mesh has 1,728 points. The directions' energies are summed on it by tetrahedra, which have no smearing but converge more slowly with the k-mesh. The density, the spin and orbital moments and the elements' shares have a Gaussian smearing of 0.1 eV. The PAW data and the cutoff, of 528 eV, are the defaults of the DFT code."]}, "run_times": {"this_property": ["r²SCAN single point (16 atoms, 216 k-points, spin-polarised): 49 s on 4 vCPUs (Intel Xeon).", "NumPy and SciPy, dipolar sum over the spin density: 12 s on 4 vCPUs (Intel Xeon).", "r²SCAN single point with force-theorem magnetic anisotropy, continued from the converged state (16 atoms, 216 k-points, 1,728-point k-mesh for the non-self-consistent bands, spin-polarised): 8.2 min on 4 vCPUs (Intel Xeon).", "Together these used 37 vCPU-minutes."]}}